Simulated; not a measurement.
{"formula": "Mn2Fe4Al2C", "space_group": "P4/mmm", "property": "Bader charges", "method": {"name": "r²SCAN, with Bader's analysis of the density", "program": "our DFT code", "known_error": "In our tests on over 100 crystals, our DFT code's and VASP's mean charges of an element differed by 0.01 e in the median, and by about 0.3 e at most, in perchlorates, where our DFT code's match a calculation with all the electrons."}, "notes": ["Sites are numbered by element in the order of the structure's list, and are given only where an element's atoms differ by 0.05 e or more.", "A Bader charge is not an oxidation state: in a salt it's usually smaller, and in an alloy it also counts how the atoms share the space.", "Our own script averages the atoms' charges, and gives any maximum of the density on a bond between two like atoms of a non-metal or metalloid to those atoms.", "Electrons between the atoms, as in an electride, count as an atom's unless the density has a maximum there.", "The remaining notes are on the crystal's structure and ground state.", "r²SCAN puts the magnetic metals Cr, Fe and Co too low in energy beside many of their compounds, so one that has been made can seem unstable, most of all where that element is among its competing phases.", "r²SCAN can give a metal moments that are too large, or that the real one lacks, and can choose the wrong order."], "structure": {"cell": {"a": 3.992, "c": 6.73}, "sites": [["Mn", "2e", 0, 0.5, 0.5], ["Fe", "2f", 0, 0.5, 0], ["Fe", "2g", 0, 0, 0.2162], ["Al", "2h", 0.5, 0.5, 0.2326], ["C", "1b", 0, 0, 0.5]], "relaxed_in": "r²SCAN", "starting_structure": "a calculated one, made by putting other elements into a structure from the Materials Project or the Crystallography Open Database and relaxing it with the learned potential PET-OMat"}, "values": {"mean_charges_e": {"Mn": 0.38, "Fe": -0.3, "Al": 0.99, "C": -1.54}, "charges_of_unlike_sites_e": {"Fe1": -0.63, "Fe2": 0.04}, "mean_basin_volumes_Å3": {"Mn": 12.1, "Fe": 13.3, "Al": 10.0, "C": 9.7}}, "ground_state": {"method": "r²SCAN", "program": "our DFT code", "energy_above_hull_meV_per_atom": 41, "magnetic_order": "ferromagnetic"}, "run_times": {"this_property": ["Our DFT code, r²SCAN single point with Bader charges (9 atoms, 810 k-points, spin-polarised): 89 s on 4 vCPUs (AMD EPYC)."]}}